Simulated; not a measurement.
{"property": "formation energy and charge levels of a defect in a 2D semiconductor or insulator", "host": "monolayer MoTe₂ (2H)", "formula": "MoTe2", "defect": "an adatom of Mo", "symbol": "Mo_ad", "series": ["Adatoms on monolayer MoTe₂, with what is put in changing", "Monolayers with Mo as an adatom, with the host changing"], "method": "Plane-wave PAW DFT in our DFT code, on a free-standing monolayer that repeats only in its plane, with no symmetry and no vibrations. r²SCAN+rVV10 made 114 rough relaxations in a cell of 36 sites at one k-point, from different sites, remade bonds, random moves and net spins, and from the lowest neutral shapes among 120 relaxations in the learned potential PET-MAD and in another. r²SCAN+rVV10 relaxed the lowest few at each charge in the main cell of 108 sites at Γ, and HSE06, which has no dispersion here, relaxed the lowest few of those, and each charge's shape at the next. r²SCAN+rVV10 also tried HSE06's lowest. rev-vdW-DF2 relaxed only r²SCAN+rVV10's lowest, or failing that HSE06's. Each of these three functionals has its own lattice, which is held. Forces were brought under 0.025 eV/Å. The charges from −2 to +2 were tried. The screened hybrid is a single point on HSE06's structure. It is r²SCAN with a share of exact exchange that follows the sheet's calculated screening, from 5% at short range to 100% at long range. Spin–orbit coupling is only in the values that name it, which are single points with any moment along the normal. Each listed charge's lowest state in the main cell was tested by our DFT code's search for lower electronic states. A charged cell is corrected to a lone defect by our own form of the dielectric-slab correction (after Komsa and others, Phys. Rev. X 4, 031044), with r²SCAN+rVV10's static polarisabilities and the far atoms' potentials.", "lab_check_and_known_error": "This kind missed its lab check for levels, sites and ionisation energies, and passed it for the type of doping. The levels were measured by tunnelling in Mo and W dichalcogenides on substrates, while these sheets are free, and are themselves uncertain by 0.1 to 0.35 eV. With spin–orbit shifts added, HSE06's one-electron levels missed 21 measured depths by 0.30 eV on average (14% of the gap, against a mark of 10%), mostly by being shallower, and ordered 87% of clearly different pairs rightly. Its charge transition levels missed 12 by 0.29 eV (15%), the screened hybrid's by 0.27 (14%), and both ordered only 55% rightly. HSE06 had the measured type of doping in 24 of 26 cases, and the site, shape or spin in 10 of 14, some of them measured on thicker crystals, and two hosts' ionisation energies missed by 3% on average. Before doubtful measurements were set aside those were 25 of 29, 10 of 15 and, for three hosts, 6%. No formation energy was checked against a measurement. In r²SCAN+rVV10, and mostly in Mo and W dichalcogenides, a cell about twice as large moved formation energies and levels by 0.02 eV on average (under 1% of the mean energy or gap), though a shallow carrier's can move by 0.2. In that functional VASP repeated 49 formation energies to 0.02 eV on average (0.7% of their mean size), and 99 levels to under 0.01 eV (0.3% of the gap). In 59 cases from across this kind, a search with three times the starts found an HSE06 state that was over 0.1 eV lower (4% of a typical gap) at 10 of 195 charges, by up to 0.85 eV, though at none in a Mo or W dichalcogenide.", "definitions": "A defect counts as named while its guests stay near their sites and no other atom leaves its own by most of a bond. Other defects of the same atoms, such as swaps, weren't searched in full. Charge transition levels are thermodynamic, between the lowest shapes and spins found at each charge, and include the weakly screened energy of charging a sheet in vacuum. Of the band gaps, only the screened hybrid's and G₀W₀'s have that energy too, so a level just beyond another method's edge (a negative depth) can be inside a free sheet's gap. The screened hybrid's depths can be a few tenths of an eV too large, as its gap is mostly wider than G₀W₀'s and lacks spin–orbit coupling. A substrate or a dielectric would narrow the gap, and make donors and acceptors shallower. A carrier spreads over the cell if its mean weight on the outer half of the atoms is over 60% of that on all. A charge that is only such a carrier isn't counted, and a method that doesn't hold a charge has no value for its levels. A defect that is positive at mid-gap acts as a donor, and one that is negative as an acceptor, while a neutral one may still be a deep trap. There two charges are given where a level lies within 0.1 eV, and a neutral defect's spread carrier counts as given up. The screening length is 2π times the in-plane polarisability. One-electron levels are Kohn–Sham eigenvalues above that method's valence band, aligned by the far atoms with no charge correction. They're among the ten bands on either side of the last filled one, less those that spread over the cell. Without spin or spin–orbit coupling each holds two electrons. HSE06's solid reservoirs have r²SCAN+rVV10's cells, which are scaled to its own minimum unless they hold layers, chains or molecules. In a limit that is rich in one of the host's elements, the monolayer sets the other's, and no further compound is considered. A method in which the monolayer is unstable against its elements has no such limits. Heights count from the bent sheet, and nearest atoms are in Å from the defect's middle, with z along the normal. Moments are Hirshfeld's. A small v is a vacancy.", "notes": ["In HSE06 and r²SCAN+rVV10 neutral Mo_ad is metastable, since the same atoms are lower as another defect, which is described at the end. No barrier between them was calculated, and no other neutral value is of that form.", "Mo_ad(-1) has opposed moments in HSE06, which favours them, so it may be a broken-symmetry stand-in for the true spin state. Its largest moment is 4.4 μB there, and 4.5 in r²SCAN+rVV10.", "Mo_ad(-1) ended with other moments in rev-vdW-DF2 than it started with.", "At the charge +2, HSE06 didn't hold a further hole at the defect.", "In r²SCAN+rVV10 the level to the charge -2 lies well inside the conduction band, and isn't listed.", "In HSE06 and the screened hybrid the charge -1 is stable over less than 0.15 eV, which is within the method's error."], "host_values": {"lattice_constants_Å": {"HSE06": [3.512], "r²SCAN+rVV10": [3.54], "rev-vdW-DF2": [3.538]}, "bonds_in_HSE06_Å": {"Mo–Te": [2.7]}, "band_gap_eV": {"HSE06": 1.57, "screened hybrid": 1.9, "r²SCAN+rVV10": 1.17, "rev-vdW-DF2": 1.11, "r²SCAN+rVV10 with spin–orbit coupling": 1.04, "G₀W₀ from r²SCAN, on HSE06's structure": 1.67}, "valence_band_from_the_vacuum_eV": {"HSE06": -5.22, "screened hybrid": -5.4, "r²SCAN+rVV10": -5.08, "rev-vdW-DF2": -5.08, "r²SCAN+rVV10 with spin–orbit coupling": -4.95}, "static_screening_length_in_r²SCAN+rVV10_Å": 67.6, "carriers_trapped_by_the_perfect_sheet": {"about": "In the same cells and methods, the sheet with no defect was searched for a pair of holes or of electrons that traps itself, from joined atoms and broken bonds, and in HSE06 for a single carrier, from a few distortions. A positive depth means that they are lower trapped than in the band, and a negative one that the state is metastable. No barrier to trapping was calculated, and none of this was checked against a measurement.", "states": [{"carriers": "an electron", "structure_in_HSE06": "No bond is made or broken. The largest moment is 0.78 μB, on Mo.", "transition": "(0/-1)", "below_the_conduction_band_eV": {"HSE06": -0.06, "screened hybrid": 0.02}}, {"carriers": "two electrons", "structure_in_HSE06": "No bond is made or broken. The largest moment is 0.80 μB, on Mo.", "transition": "(0/-2)", "below_the_conduction_band_eV": {"HSE06": -0.33, "screened hybrid": -0.24}}]}, "formation_energy_eV_per_formula_unit": {"HSE06": -1.0, "r²SCAN+rVV10": -0.66, "rev-vdW-DF2": -0.53}}, "formation_energy_when_neutral_eV": {"caution": "Some of these results are doubtful; see the notes after them.", "from bcc Mo": {"HSE06": 4.61, "r²SCAN+rVV10": 4.94, "rev-vdW-DF2": 5.56}, "Mo-rich": {"HSE06": 4.61, "r²SCAN+rVV10": 4.94, "rev-vdW-DF2": 5.56}, "Te-rich": {"HSE06": 5.61, "r²SCAN+rVV10": 5.61, "rev-vdW-DF2": 6.09}, "notes_on_the_results": {"caution": ["At the charge 0 the same atoms were 2.7 eV lower as another defect, in HSE06, which isn't counted."]}}, "energy_released_as_the_free_neutral_atom_joins_the_sheet_eV": {"HSE06": 0.66, "r²SCAN+rVV10": 1.04, "rev-vdW-DF2": 1.2}, "charge_with_the_Fermi_level_at_mid_gap": {"HSE06": "+1 or 0", "screened hybrid": "+1 or 0", "r²SCAN+rVV10": "+1 or 0", "rev-vdW-DF2": "+1 or 0"}, "charges_stable_within_the_gap": {"HSE06": [1, 0, -1], "screened hybrid": [1, 0, -1]}, "charge_transition_levels": [{"transition": "(+1/0)", "caution": "Some of these results are doubtful; see the notes after them.", "from_the_vacuum_eV": {"HSE06": -4.37, "screened hybrid": -4.47, "r²SCAN+rVV10": -4.51, "rev-vdW-DF2": -4.47, "r²SCAN+rVV10 with spin–orbit coupling": -4.49}, "above_the_valence_band_eV": {"HSE06": 0.84, "screened hybrid": 0.93, "r²SCAN+rVV10": 0.57, "rev-vdW-DF2": 0.61, "r²SCAN+rVV10 with spin–orbit coupling": 0.45}, "below_the_conduction_band_eV": {"HSE06": 0.73, "screened hybrid": 0.98, "r²SCAN+rVV10": 0.6, "rev-vdW-DF2": 0.5, "r²SCAN+rVV10 with spin–orbit coupling": 0.58}, "notes_on_the_results": {"caution": ["At the charge 0 the same atoms were 2.7 eV lower as another defect, in HSE06, which isn't counted."]}}, {"transition": "(0/-1)", "caution": "Some of these results are doubtful; see the notes after them.", "from_the_vacuum_eV": {"HSE06": -3.73, "screened hybrid": -3.58, "r²SCAN+rVV10": -3.66, "rev-vdW-DF2": -3.75, "r²SCAN+rVV10 with spin–orbit coupling": -3.64}, "above_the_valence_band_eV": {"HSE06": 1.49, "screened hybrid": 1.82, "r²SCAN+rVV10": 1.42, "rev-vdW-DF2": 1.33, "r²SCAN+rVV10 with spin–orbit coupling": 1.3}, "below_the_conduction_band_eV": {"HSE06": 0.08, "screened hybrid": 0.09, "r²SCAN+rVV10": -0.24, "rev-vdW-DF2": -0.23, "r²SCAN+rVV10 with spin–orbit coupling": -0.26}, "notes_on_the_results": {"caution": ["In HSE06 and the screened hybrid the perfect sheet's own level for trapped electrons is deeper than this one or within 0.2 eV of it, so in this step the defect holds them little better, if at all. At the charge 0 the same atoms were 2.7 eV lower as another defect, in HSE06, which isn't counted."]}}], "agreement_of_the_methods": "HSE06, r²SCAN+rVV10 and rev-vdW-DF2 agree on the sign of the formation energy from the elements, and span 0.95 eV, or 17% of the largest. HSE06, screened hybrid, r²SCAN+rVV10 and rev-vdW-DF2 agree on its charge at mid-gap, though a level lies close to there. From the vacuum, the 4 functionals' (+1/0) levels span 0.14 eV, or 9% of HSE06's gap. From the vacuum, the 4 functionals' (0/-1) levels span 0.17 eV, or 11% of HSE06's gap.", "states": [{"charge": 1, "method": "HSE06", "net_spin_μB": 5, "structure": "One Mo lies 1.86 Å beyond the sheet's outer plane of atoms, in line with a site of Mo along the normal, with 3 Te at 2.82 Å and 1 Mo at 3.61 Å.", "largest_moments_μB": ["Mo 4.27", "Mo 0.25", "Te 0.08", "Te 0.08", "Te 0.08"], "Bader_charges_e": ["Mo +0.62"], "one_electron_levels_in_the_gap_eV": {"HSE06": ["1.27: up, empty, 74% on Mo, 26% on Te"], "r²SCAN+rVV10 with spin–orbit coupling": ["0.81: empty"]}, "charge_correction_eV": 0.75, "nearest_atoms": ["Mo 0.00 0.00 3.68", "Te 0.00 2.11 1.81", "Te -1.82 -1.05 1.81", "Te 1.82 -1.05 1.81", "Mo 0.00 0.00 0.07"], "next_states_found": [{"higher_by_eV": {"HSE06": 0.16}, "net_spin_μB": 5, "structure": "One Mo lies 2.08 Å beyond the sheet's outer plane of atoms, in a hollow, with 3 Te at 2.92 Å."}, {"higher_by_eV": {"HSE06": 0.86}, "net_spin_μB": 3, "structure": "One Mo lies 1.65 Å beyond the sheet's outer plane of atoms, in line with a site of Mo along the normal, with 3 Te at 2.68 Å and 1 Mo at 3.41 Å."}]}, {"charge": 0, "method": "HSE06", "net_spin_μB": 6, "structure": "One Mo lies 1.95 Å beyond the sheet's outer plane of atoms, in line with a site of Mo along the normal, with 3 Te at 2.86 Å.", "largest_moments_μB": ["Mo 4.57", "Mo 0.65", "Te 0.09", "Te 0.09", "Te 0.09", "Mo 0.07", "Mo 0.07"], "Bader_charges_e": ["Mo +0.41"], "one_electron_levels_in_the_gap_eV": {"HSE06": ["0.03 (×2): up, filled, 77% on Mo, 23% on Te", "0.98: up, filled, 74% on Mo, 26% on Te"], "r²SCAN+rVV10 with spin–orbit coupling": ["0.04 (×2): filled", "0.71: filled"]}, "nearest_atoms": ["Mo 0.00 0.00 3.78", "Te 1.81 -1.05 1.83", "Te 0.00 2.10 1.83", "Te -1.82 -1.05 1.83", "Mo 0.00 0.00 0.08"], "next_states_found": [{"higher_by_eV": {"HSE06": 0.07}, "net_spin_μB": 6, "structure": "One Mo lies 2.25 Å beyond the sheet's outer plane of atoms, in a hollow, with 3 Te at 3.02 Å."}, {"higher_by_eV": {"HSE06": 0.07}, "net_spin_μB": 4, "structure": "One Mo lies 1.66 Å beyond the sheet's outer plane of atoms, in line with a site of Mo along the normal, with 3 Te at 2.75 Å and 1 Mo at 3.35 Å. Its moments are opposed (a broken-symmetry state), so this isn't a true gap between multiplets."}]}, {"charge": -1, "method": "HSE06", "net_spin_μB": 5, "structure": "One Mo lies 1.79 Å beyond the sheet's outer plane of atoms, in line with a site of Mo along the normal, with 3 Te at 2.80 Å and 1 Mo at 3.53 Å.", "largest_moments_μB": ["Mo 4.39", "Mo 0.83", "Mo -0.79", "Mo -0.78", "Mo 0.57", "Mo 0.22", "Mo 0.20"], "Bader_charges_e": ["Mo +0.42"], "one_electron_levels_in_the_gap_eV": {"HSE06": ["0.02: up, filled, 69% on Mo, 31% on Te", "0.24: up, filled, 69% on Mo, 31% on Te", "0.89: up, filled, 76% on Mo, 24% on Te", "1.54: up, empty, 81% on Mo, 19% on Te", "0.54: down, filled, 70% on Mo, 30% on Te"], "r²SCAN+rVV10 with spin–orbit coupling": ["0.02: filled", "0.06: filled", "0.20: filled", "0.73 (×2): filled"]}, "charge_correction_eV": 0.61, "nearest_atoms": ["Mo 0.00 0.00 3.62", "Te 1.81 -1.04 1.76", "Te -1.88 -1.04 1.82", "Te -0.04 2.16 1.83", "Mo -0.08 0.05 0.09"], "next_states_found": [{"higher_by_eV": {"HSE06": 0.05}, "net_spin_μB": 5, "structure": "One Mo lies 1.59 Å beyond the sheet's outer plane of atoms, in line with a site of Mo along the normal, with 3 Te at 2.74 Å and 1 Mo at 3.27 Å. Its moments are opposed (a broken-symmetry state), so this isn't a true gap between multiplets."}, {"higher_by_eV": {"HSE06": 0.19}, "net_spin_μB": 3, "structure": "One Mo lies 1.68 Å beyond the sheet's outer plane of atoms, in line with a site of Mo along the normal, with 3 Te at 2.74 and 2.76 (×2) Å and 1 Mo at 3.42 Å. Its moments are opposed (a broken-symmetry state), so this isn't a true gap between multiplets."}]}], "lowest_neutral_shapes_of_the_search": [{"method": "r²SCAN+rVV10, roughly, in the small cell", "above_the_lowest_eV": 0.0, "net_spin_μB": 6, "structure": "One Mo lies 1.97 Å beyond the sheet's outer plane of atoms, in line with a site of Mo along the normal, with 3 Te at 2.87 Å."}, {"method": "r²SCAN+rVV10, roughly, in the small cell", "above_the_lowest_eV": 0.09, "net_spin_μB": 6, "structure": "One Mo lies 2.19 Å beyond the sheet's outer plane of atoms, in a hollow, with 3 Te at 2.98 and 3.01 (×2) Å."}, {"method": "r²SCAN+rVV10, roughly, in the small cell", "above_the_lowest_eV": 0.24, "net_spin_μB": 4, "structure": "One Mo lies 1.52 Å beyond the sheet's outer plane of atoms, in line with a site of Mo along the normal, with 3 Te at 2.68 and 2.71 (×2) Å and 1 Mo at 3.19 Å."}, {"method": "r²SCAN+rVV10, roughly, in the small cell", "above_the_lowest_eV": 0.46, "net_spin_μB": 4, "structure": "One Mo lies 1.93 Å beyond the sheet's outer plane of atoms, in a hollow, with 3 Te at 2.82 (×2) and 2.91 Å."}], "the_same_neutral_atoms_as_another_defect": {"lower_by_eV": {"HSE06": 2.68, "r²SCAN+rVV10": 2.81}, "method": "HSE06", "net_spin_μB": 0, "structure": "One Mo lies in the sheet's middle plane, in a hollow, with 3 Mo at 2.58, 2.61 and 2.84 Å and 6 Te at 2.68 (×2), 2.73 (×2) and 2.83 (×2) Å. One Mo lies in the sheet's middle plane, in a hollow, with 3 Mo at 2.58, 2.61 and 2.84 Å and 6 Te at 2.68 (×2), 2.73 (×2) and 2.83 (×2) Å. A site of Mo is empty, and around it Te–Te is 3.48 (×2), 3.54 (×2), 3.71 and 3.85 (×4) Å, against 3.51 and 3.57 Å in the perfect sheet."}, "run_times": ["r²SCAN+rVV10 single point in our DFT code (36 atoms): 14 s on 4 vCPUs (AMD EPYC).", "r²SCAN+rVV10 rough relaxations of the search, up to eight in turn, in our DFT code, 23 runs (37 atoms): 73 to 4,947 s each on 4 vCPUs (AMD EPYC, Intel Xeon).", "relaxations with a learned potential, and not DFT (37 atoms): 11 s on one shared H100.", "relaxations with the learned potential PET-MAD, and not DFT (37 atoms): 111 s on 16 vCPUs (AMD EPYC).", "r²SCAN+rVV10 single point in our DFT code, 5 runs (108 to 109 atoms): 43 to 129 s each on 16 vCPUs (AMD EPYC).", "r²SCAN+rVV10 relaxation in our DFT code, 18 runs (109 atoms): 122 to 707 s each on 16 vCPUs (AMD EPYC, Intel Xeon).", "HSE06 single point in our DFT code (108 atoms): 14 s on one H100.", "HSE06 relaxation in our DFT code, 9 runs (109 atoms): 171 to 1,660 s each on 16 vCPUs (AMD EPYC).", "HSE06 relaxation in our DFT code, 6 runs (109 atoms): 28 to 56 s each on one H200.", "r²SCAN+rVV10 search for a lower electronic state in our DFT code, 6 runs (109 atoms): 276 to 1,348 s each on 16 vCPUs (AMD EPYC, Intel Xeon).", "HSE06 search for a lower electronic state in our DFT code, 3 runs (109 atoms): 50 to 103 s each on one H200.", "screened hybrid single point in our DFT code (108 atoms): 31 s on one H200.", "screened hybrid single point with a search for a lower electronic state in our DFT code, 3 runs (109 atoms): 132 to 156 s each on one H200.", "rev-vdW-DF2 single point in our DFT code (108 atoms): 26 s on 16 vCPUs (AMD EPYC).", "rev-vdW-DF2 relaxation with a search for a lower electronic state in our DFT code, 3 runs (109 atoms): 163 to 266 s each on 16 vCPUs (AMD EPYC).", "r²SCAN+rVV10 spin–orbit single point in our DFT code (108 atoms): 15 s on one H200.", "r²SCAN+rVV10 spin–orbit single point with a search for a lower electronic state in our DFT code (109 atoms): 77 s on one H100.", "HSE06 search for a lower electronic state in our DFT code, 2 runs (109 atoms): 55 to 56 s each on one H100.", "r²SCAN+rVV10 spin–orbit single point with a search for a lower electronic state in our DFT code, 2 runs (109 atoms): 54 to 56 s each on one H200."]}